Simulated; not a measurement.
{"material": "Al0.67Sc0.33N with Zn on 2.08% of the cation sites and Ti on 2.08% of the cation sites, stress-free", "series": ["Al0.67Sc0.33N with 1 X on cation sites and 1 Ti on cation sites, in a cell of 48 formula units, stress-free: the element X changes", "Al0.67Sc0.33N with 1 Zn on cation sites and 1 X on cation sites, in a cell of 48 formula units, stress-free: the element X changes", "Al0.67Sc0.33N with n Zn on cation sites and n Ti on cation sites, in a cell of 48 formula units, stress-free: the number n changes"], "method": "Plane-wave PAW DFT in our DFT code, with static nuclei, in a neutral periodic cell of 48 formula units, Al30Sc16TiZnN48. Structures were searched with the learned potential PET-MAD, which also proposed the steps, and relaxed on r²SCAN+rVV10's forces at the k-point (¼, ¼, ¼). Values in r²SCAN, PBEsol and LDA are each relaxed again in that functional, on its own lattice, and HSE06's are single points on the r²SCAN+rVV10 structures. Energies, gaps and charges are taken on four k-points that include Γ, after a search for lower electronic states, which also tries spin in the main method, and in the others if the gap is narrow. A gap is between the last filled and the first empty level there, a defect's included. The smooth cutoff is centred at 570 eV, or 510 eV in HSE06. The cell's size and c/a are free, and it keeps its hexagonal or cubic shape. The cations are in one fixed quasi-random arrangement. Coordinations are Hoppe's effective ones, with their weighted bond lengths. The layered structure is the wurtzite's own cell, relaxed with each column's mean buckling held at zero, so it needn't be a minimum. Rock salt and zinc blende have a quasi-random arrangement of their own. Two cells' levels are lined up by the mean electrostatic potential at their N atoms. There is no vibrational, surface or interface energy.", "known_errors": ["The checks against measurements give mean differences, for r²SCAN+rVV10 unless another method is named. Our marks were set beforehand. A value's is in brackets, and changes between compositions or stresses have to be within 50% of their size, with 80% going the right way.", "The lattice constant a, against AlScN and GaScN films: 0.8% off on 13 values (mark 1%); the changes are 31% off; 9 of 9 go the right way. This met our marks.", "The ratio c/a, against AlScN, AlBN, GaScN and ZnMgO films: 0.9% off on 20 values (mark 1.5%); the changes are 33% off; 12 of 12 go the right way. This met our marks.", "The HSE06 gap, against AlScN, AlBN, AlYN and ZnMgO films: 12% off on 13 values (mark 10%); the changes are 39% off; 7 of 8 go the right way. This missed our marks.", "The dopant's share past which rock salt is lower than wurtzite, against where it first appears in films: 33% off on 4 values (mark 25%). This missed our marks. It's 49% against 35 to 40% in AlScN, 37% against 58% in ZnMgO, and 19% against 30% in AlCrN.", "Other dopants weren't checked, nor the effects of vacancies or strain.", "VASP's r²SCAN+rVV10 differs by 1% on 7 energies (of 339 meV per formula unit on average).", "In undoped crystals, on 33 energies (of 350 meV per formula unit on average), the differences from the RPA are 3% for r²SCAN+rVV10, 5% for r²SCAN, 9% for PBEsol, 6% for LDA and 4% for HSE06.", "A doped cell's stress-free phases are searched twice, the second time harder. So a lower form may remain.", "Another quasi-random arrangement of the dopants changed 36 energies between phases by 5% on average, and 27 meV per formula unit at most."], "energy_over_the_wurtzite_phase_meV_per_formula_unit": {"layered hexagonal (held flat)": {"r²SCAN+rVV10": 63.7, "r²SCAN": 74.4, "PBEsol": 30.8, "LDA": 20.9, "HSE06": 62.5, "methods_agree_on_the_sign": "yes"}, "rock salt": {"r²SCAN+rVV10": 99.9, "r²SCAN": 145.8, "PBEsol": 28.3, "LDA": 5.1, "HSE06": 109.0, "methods_agree_on_the_sign": "yes"}, "zinc blende": {"r²SCAN+rVV10": 108.9, "r²SCAN": 107.2, "PBEsol": 104.1, "LDA": 108.9, "HSE06": 111.9, "methods_agree_on_the_sign": "yes"}}, "lowest_of_these": {"r²SCAN+rVV10": "wurtzite", "r²SCAN": "wurtzite", "PBEsol": "wurtzite", "LDA": "wurtzite", "HSE06": "wurtzite"}, "changes": {"from": "AlN with Sc on 33.3% of the cation sites, stress-free", "the layered hexagonal (held flat) phase's energy over the wurtzite phase's, in meV per formula unit": {"r²SCAN+rVV10": -11.9, "r²SCAN": -11.9, "PBEsol": -9.9, "LDA": -10.1, "HSE06": -11.6, "methods_agree_on_the_sign": "yes"}, "the rock salt phase's energy over the wurtzite phase's, in meV per formula unit": {"r²SCAN+rVV10": -2.0, "r²SCAN": -1.6, "PBEsol": 1.9, "LDA": 1.8, "HSE06": 0.0, "methods_agree_on_the_sign": "too close to tell"}, "the zinc blende phase's energy over the wurtzite phase's, in meV per formula unit": {"r²SCAN+rVV10": 5.3, "r²SCAN": 5.1, "PBEsol": 5.2, "LDA": 5.7, "HSE06": 5.0, "methods_agree_on_the_sign": "yes"}, "the wurtzite phase's gap, in eV": {"r²SCAN+rVV10": -0.65, "r²SCAN": -0.69, "PBEsol": -0.47, "LDA": -0.45, "HSE06": -0.54, "methods_agree_on_the_sign": "yes"}, "the wurtzite phase's last filled and first empty levels, in eV": {"HSE06": [0.35, -0.19]}}, "phases": {"wurtzite": {"search": "PET-MAD relaxed 51 starts, of which 51 kept this phase, and r²SCAN+rVV10 refined 2.", "r²SCAN+rVV10": {"a_A": 3.271, "c_A": 4.989, "c_over_a": 1.525, "mean_u": 0.3963, "least_and_most_buckling_of_a_column_A": [0.33, 0.62], "volume_per_cation_site_A3": 23.12, "by_element": {"Al": {"coordination": 4.0, "bond_A": 1.906, "bader_charge_e": 2.49}, "Sc": {"coordination": 4.0, "bond_A": 2.075, "bader_charge_e": 1.88}, "Zn": {"coordination": 4.0, "bond_A": 2.04, "bader_charge_e": 1.07}, "Ti": {"coordination": 4.0, "bond_A": 1.947, "bader_charge_e": 2.05}, "N": {"coordination": 3.8, "bond_A": 1.948, "bader_charge_e": -2.25}}}, "r²SCAN": {"a_A": 3.273, "c_A": 5.01}, "PBEsol": {"a_A": 3.278, "c_A": 4.965}, "LDA": {"a_A": 3.255, "c_A": 4.907}, "gap_eV": {"r²SCAN+rVV10": 3.05, "r²SCAN": 3.06, "PBEsol": 2.72, "LDA": 2.69, "HSE06": 4.04}}, "layered hexagonal (held flat)": {"r²SCAN+rVV10": {"a_A": 3.435, "c_A": 4.292, "c_over_a": 1.25, "mean_u": 0.5, "least_and_most_buckling_of_a_column_A": [0.0, 0.0], "volume_per_cation_site_A3": 21.92, "by_element": {"Al": {"coordination": 4.6, "bond_A": 1.975, "bader_charge_e": 2.51}, "Sc": {"coordination": 4.9, "bond_A": 2.111, "bader_charge_e": 1.88}, "Zn": {"coordination": 4.3, "bond_A": 2.091, "bader_charge_e": 1.09}, "Ti": {"coordination": 4.8, "bond_A": 1.996, "bader_charge_e": 2.07}, "N": {"coordination": 4.5, "bond_A": 2.016, "bader_charge_e": -2.26}}}, "r²SCAN": {"a_A": 3.439, "c_A": 4.299}, "PBEsol": {"a_A": 3.439, "c_A": 4.28}, "LDA": {"a_A": 3.412, "c_A": 4.239}, "gap_eV": {"r²SCAN+rVV10": 1.85, "r²SCAN": 1.87, "PBEsol": 1.48, "LDA": 1.43, "HSE06": 2.71}, "last_filled_and_first_empty_levels'_shifts_from_the_wurtzite_phase_eV": {"HSE06": [0.99, -0.33]}}, "rock salt": {"search": "PET-MAD relaxed 51 starts, of which 51 kept this phase, and r²SCAN+rVV10 refined 2.", "r²SCAN+rVV10": {"a_A": 4.222, "volume_per_cation_site_A3": 18.82, "by_element": {"Al": {"coordination": 5.8, "bond_A": 2.07, "bader_charge_e": 2.52}, "Sc": {"coordination": 5.9, "bond_A": 2.163, "bader_charge_e": 1.89}, "Zn": {"coordination": 5.8, "bond_A": 2.167, "bader_charge_e": 1.16}, "Ti": {"coordination": 5.9, "bond_A": 2.069, "bader_charge_e": 2.12}, "N": {"coordination": 5.8, "bond_A": 2.099, "bader_charge_e": -2.28}}}, "r²SCAN": {"a_A": 4.228}, "PBEsol": {"a_A": 4.22}, "LDA": {"a_A": 4.185}, "gap_eV": {"r²SCAN+rVV10": 1.35, "r²SCAN": 1.37, "PBEsol": 0.96, "LDA": 0.89, "HSE06": 2.24}, "last_filled_and_first_empty_levels'_shifts_from_the_wurtzite_phase_eV": {"HSE06": [0.84, -0.96]}}, "zinc blende": {"search": "PET-MAD relaxed 51 starts, of which 51 kept this phase, and r²SCAN+rVV10 refined 2.", "r²SCAN+rVV10": {"a_A": 4.54, "volume_per_cation_site_A3": 23.39, "by_element": {"Al": {"coordination": 4.0, "bond_A": 1.91, "bader_charge_e": 2.48}, "Sc": {"coordination": 4.0, "bond_A": 2.073, "bader_charge_e": 1.86}, "Zn": {"coordination": 4.0, "bond_A": 2.048, "bader_charge_e": 1.04}, "Ti": {"coordination": 4.0, "bond_A": 1.929, "bader_charge_e": 2.02}, "N": {"coordination": 3.8, "bond_A": 1.952, "bader_charge_e": -2.24}}}, "r²SCAN": {"a_A": 4.546}, "PBEsol": {"a_A": 4.54}, "LDA": {"a_A": 4.503}, "gap_eV": {"r²SCAN+rVV10": 2.74, "r²SCAN": 2.77, "PBEsol": 2.36, "LDA": 2.35, "HSE06": 3.5}, "last_filled_and_first_empty_levels'_shifts_from_the_wurtzite_phase_eV": {"HSE06": [0.02, -0.51]}}}, "r²SCAN+rVV10_structure_of_the_wurtzite_phase": {"cell_A": [[9.814, 0.0, 0.0], [0.0, 11.332, 0.0], [0.0, 0.0, 9.979]], "fractional_positions": {"Al": "0.9992 0.0094 0.0024; 0.1662 0.2439 0.0022; 0.9979 0.1609 0.2516; 0.9937 0.0065 0.5042; 0.1529 0.2533 0.5027; 0.9970 0.1663 0.7542; 0.1653 0.4110 0.7568; 0.1588 0.9267 0.2564; 0.9932 0.4965 0.5103; 0.9964 0.6724 0.7422; 0.1603 0.9207 0.7506; 0.3331 0.1693 0.2625; 0.5072 0.4088 0.2584; 0.5104 0.2487 0.4999; 0.3392 0.4961 0.0084; 0.5022 0.7470 0.9994; 0.5101 0.9199 0.2589; 0.5129 0.7504 0.5057; 0.5045 0.9124 0.7469; 0.8328 0.2443 0.0002; 0.6693 0.1616 0.2581; 0.6736 0.9975 0.5045; 0.8323 0.2446 0.5042; 0.6716 0.1608 0.7492; 0.6589 0.4985 0.9990; 0.8366 0.9219 0.2583; 0.6740 0.5038 0.5041; 0.8297 0.7513 0.5083; 0.6712 0.6726 0.7546; 0.8387 0.9223 0.7477", "Sc": "0.1596 0.4105 0.2388; 0.9964 0.4969 0.9827; 0.1607 0.7552 0.0037; 0.1570 0.7540 0.4868; 0.3337 0.9982 0.0042; 0.5013 0.2524 0.0016; 0.3365 0.9987 0.4851; 0.3295 0.1647 0.7343; 0.5019 0.4176 0.7403; 0.3401 0.6724 0.2421; 0.3307 0.4943 0.4863; 0.3319 0.6690 0.7459; 0.6701 0.9982 0.9969; 0.8307 0.4108 0.2540; 0.8352 0.7563 0.9916; 0.6722 0.6692 0.2447", "Zn": "0.9932 0.6699 0.2579", "Ti": "0.8302 0.4120 0.7411", "N": "0.9972 0.0030 0.1942; 0.1656 0.2303 0.1933; 0.9936 0.1676 0.4435; 0.1435 0.4119 0.4469; 0.9998 0.0066 0.6935; 0.1462 0.2553 0.6925; 0.9993 0.1724 0.9448; 0.1816 0.4072 0.9519; 0.9910 0.5032 0.1854; 0.1645 0.7658 0.2146; 0.9810 0.6561 0.4677; 0.1484 0.9315 0.4430; 0.0000 0.4987 0.7108; 0.1541 0.7597 0.7015; 0.0002 0.6667 0.9288; 0.1542 0.9294 0.9412; 0.3381 0.0029 0.2251; 0.5025 0.2443 0.2139; 0.3306 0.1860 0.4576; 0.5210 0.4116 0.4525; 0.3341 0.9842 0.6975; 0.5166 0.2418 0.6907; 0.3256 0.1697 0.9424; 0.4981 0.4258 0.9455; 0.3471 0.4880 0.2053; 0.5068 0.7683 0.1868; 0.3484 0.6746 0.4559; 0.5212 0.9095 0.4476; 0.3173 0.4921 0.6931; 0.5159 0.7525 0.6945; 0.3401 0.6594 0.9646; 0.5007 0.9026 0.9351; 0.6701 0.0023 0.2073; 0.8328 0.2349 0.1911; 0.6712 0.1621 0.4493; 0.8317 0.4112 0.4694; 0.6697 0.9986 0.6976; 0.8332 0.2419 0.6947; 0.6760 0.1703 0.9370; 0.8133 0.4054 0.9343; 0.6565 0.4903 0.1879; 0.8358 0.7683 0.1959; 0.6713 0.6654 0.4547; 0.8364 0.9172 0.4520; 0.6804 0.5124 0.6944; 0.8315 0.7566 0.7027; 0.6581 0.6589 0.9458; 0.8488 0.9299 0.9343"}}, "run_times": ["one phase's search with PET-MAD, and its r²SCAN+rVV10 relaxations in our DFT code, 6 runs (96 atoms): 110 to 237 s each on 8 vCPUs (AMD EPYC, AMD EPYC 9755, Intel Xeon).", "one route's r²SCAN+rVV10 relaxations and elastic bands in our DFT code, with starts and steps from PET-MAD (96 atoms): 772 s on 8 vCPUs (AMD EPYC 9755).", "r²SCAN+rVV10 single points in our DFT code, with a search for lower electronic states and Bader charges (96 atoms): 855 s on 8 vCPUs (AMD EPYC 9755).", "the phases, bands and saddle relaxed again in r²SCAN, in our DFT code, with steps from PET-MAD (96 atoms): 674 s on 8 vCPUs (AMD EPYC 9755).", "r²SCAN single points in our DFT code, with a search for lower electronic states (96 atoms): 341 s on 8 vCPUs (AMD EPYC 9755).", "the phases, bands and saddle relaxed again in PBEsol, in our DFT code, with steps from PET-MAD (96 atoms): 606 s on 8 vCPUs (AMD EPYC 9755).", "PBEsol single points in our DFT code, with a search for lower electronic states (96 atoms): 71 s on 8 vCPUs (AMD EPYC 9755).", "the phases, bands and saddle relaxed again in LDA, in our DFT code, with steps from PET-MAD (96 atoms): 641 s on 8 vCPUs (AMD EPYC 9755).", "LDA single points in our DFT code, with a search for lower electronic states (96 atoms): 65 s on 8 vCPUs (AMD EPYC 9755).", "HSE06 single points in our DFT code, with a search for lower electronic states (96 atoms): 40 s on one H100."]}